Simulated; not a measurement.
{"formula": "YAl3", "space_group": "P6_3/mmc", "property": "relaxed structure and ground state", "method": {"name": "vdW-DF3-opt2", "program": "VASP 6.6.1", "in_general": "The crystal is relaxed with density functional theory in VASP, a plane-wave PAW code, using vdW-DF3-opt2, a nonlocal van der Waals functional, with spin. DFT starts from a learned potential's guess (PET-MAD or PET-OMat) where that lies near the starting structure, and from the starting structure too where the guess goes far. A few collinear magnetic orders are tried wherever a moment survives, and the relaxation keeps the starting symmetry unless such an order lowers it. All this is at 0 K, for perfectly ordered crystals, without zero-point energy, spin–orbit coupling or a Hubbard U. VASP gives the energies, forces and stresses, and our own optimiser moves the atoms and the cell, with the stress corrected for the finite cutoff."}, "values": {"volume_Å3_per_atom": 19.48, "density_g_per_cm3": 3.62, "formation_energy_eV_per_atom": -0.465, "band_gap_eV": 0.0, "magnetic_order": "none"}, "structure": {"cell": {"a": 6.283, "c": 4.557}, "sites": [["Y", "2c", "1/3", "2/3", 0.25], ["Al", "6h", 0.853, 0.706, 0.25]], "relaxed_in": "vdW-DF3-opt2", "starting_structure": "a calculated one from the Materials Project", "before_relaxation": {"space_group": "P6_3/mmc", "cell": {"a": 6.266, "c": 4.595}, "sites": [["Y", "2c", "1/3", "2/3", 0.25], ["Al", "6h", 0.8548, 0.7096, 0.25]]}}, "notes_on_the_results": {"notes": ["Relaxed YAl₃: space group P6_3/mmc, 8 atoms in the primitive cell, 19.48 Å³ per atom, 3.62 g/cm³", "Neighbours: Y has 12 Al (6 at 3.05 and 6 at 3.15 Å) [anticuboctahedron]. Al has 6 Al (2 at 2.77 and 4 at 2.78 Å) and 4 Y (2 at 3.05 and 2 at 3.15 Å).", "Formation energy: −0.465 eV per atom, from hcp Y (space group P6_3/mmc) and fcc Al (space group Fm-3m).", "Magnetism: no moments survive from a start with parallel spins.", "Band gap (vdW-DF3-opt2): none, so it is a metal. The density of states at the Fermi level, averaged over about 0.1 eV, is 0.34 per eV per atom."]}, "run_times": {"this_calculation": ["VASP, vdW-DF3-opt2 single point, 2 runs (8 atoms): 39 s (36 k-points, spin-polarised, light settings) and 63 s (441 k-points) on 16 vCPUs (AMD EPYC).", "The learned potential PET-OMat, finite-difference Hessian to precondition DFT's relaxation, 2 runs (8 atoms): 8 to 11 s each on 4 vCPUs (AMD EPYC).", "VASP, vdW-DF3-opt2 relaxation, 2 runs (8 atoms, 4 steps): 94 s (175 k-points) and 3.0 min (441 k-points) on 16 vCPUs (AMD EPYC).", "VASP, vdW-DF3-opt2 single point with band energies (8 atoms, 441 k-points, bands at 96 k-points): 65 s on 16 vCPUs (AMD EPYC).", "Together these used 2.0 vCPU-hours."]}}